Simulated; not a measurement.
{"formula": "In2Se5", "space_group": "C2/m", "property": "Bader charges", "method": {"name": "r²SCAN+rVV10, with Bader's analysis of the density", "program": "our DFT code", "known_error": "In our tests on over 100 crystals, our DFT code's and VASP's mean charges of an element differed by 0.01 e in the median, and by about 0.3 e at most, in perchlorates, where our DFT code's match a calculation with all the electrons."}, "notes": ["Sites are numbered by element in the order of the structure's list, and are given only where an element's atoms differ by 0.05 e or more.", "A Bader charge is not an oxidation state: in a salt it's usually smaller, and in an alloy it also counts how the atoms share the space.", "Our own script averages the atoms' charges, and gives any maximum of the density on a bond between two like atoms of a non-metal or metalloid to those atoms."], "caution": "The crystal's structure or ground state is in some doubt; see the notes after the results.", "structure": {"cell": {"a": 12.684, "b": 3.935, "c": 9.192, "beta": 123.75}, "sites": [["In", "4i", 0.3883, 0, 0.6129], ["Se", "2a", 0, 0, 0], ["Se", "4i", 0.1761, 0, 0.6113], ["Se", "4i", 0.4022, 0, 0.0926]], "relaxed_in": "r²SCAN+rVV10", "starting_structure": "a calculated one from the Open Quantum Materials Database"}, "values": {"mean_charges_e": {"In": 1.11, "Se": -0.45}, "charges_of_unlike_sites_e": {"Se1": 0.04, "Se2": -0.76, "Se3": -0.37}, "mean_basin_volumes_Å3": {"In": 19.5, "Se": 30.4}}, "ground_state": {"method": "r²SCAN+rVV10", "program": "our DFT code", "energy_above_hull_meV_per_atom": 55, "magnetic_order": "none"}, "notes_on_the_results": {"notes": ["The remaining notes are on the crystal's structure and ground state.", "Another structure of this formula, one built by analogy with a form of In₂Te₅, in space group Cc, lies 36 meV per atom below the crystal.", "At its size, the gap in r²SCAN+rVV10 is typically 20 to 40% too narrow, by our tests, and can be under half the real one."]}, "run_times": {"this_property": ["Our DFT code, r²SCAN+rVV10 single point with Bader charges (7 atoms, 200 k-points): 30 s on 4 vCPUs (AMD EPYC)."]}}